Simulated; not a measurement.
{"formula": "RbTlIrF6", "space_group": "P-31c", "property": "Mössbauer parameters", "of": {"nucleus": "193Ir"}, "method": {"name": "r²SCAN", "program": "dft", "known_error": "These runs use the DFT code's usual PAW data, as the ground state did."}, "notes": ["The hyperfine field rests on the calculated magnetic order, leaves out its orbital and dipolar parts, which can be as large, and isn't given as a value. It has hardly been tested at this nucleus, and may be several times off.", "Spin–orbit coupling is left out, which can move the gradients at and beside Tl and Ir. In our tests it moved some heavy elements' by next to nothing, and Bi's in Bi₂Se₃ by over half.", "The gradients are those of the magnetic state, whose order, uneven filling of the orbitals or slight distortion can give a site a gradient or an asymmetry that the structure's symmetry forbids.", "The gradient at Ir depends on how its open d shell is filled, which spin–orbit coupling, left out here, can change. In our tests on four salts of Fe with nearly degenerate d orbitals, the splittings were mostly 1.6 to 3 times too large.", "The remaining notes are on the crystal's structure and ground state.", "The magnetic orders were compared without spin–orbit coupling, which is strong on Ir, and can change which is lowest.", "r²SCAN can choose the wrong magnetic order, or give one to a crystal that really has none."], "caution": "The crystal's structure or ground state is in some doubt; see the notes after the results.", "values": {"sites": {"Ir": {"isomer_shift_mm_per_s": -1.67, "quadrupole_splitting_mm_per_s": -7.02, "Vzz_1e21_V_per_m2": -44.8, "asymmetry": 0.31, "Vzz_axis": "at 81° to its shortest bond (to F)", "contact_hyperfine_field_T": null}}}, "structure": {"cell": {"a": 6.789, "c": 8.007}, "sites": [["Rb", "2c", "1/3", "2/3", 0.25], ["Tl", "2b", 0, 0, 0], ["Ir", "2d", "2/3", "1/3", 0.25], ["F", "12i", 0.0974, 0.4235, 0.6163]], "relaxed_in": "r²SCAN", "starting_structure": "a calculated one from the Alexandria database"}, "ground_state": {"method": "r²SCAN", "program": "dft", "energy_above_hull_meV_per_atom": 44, "magnetic_order": "antiferromagnetic", "kind_of_order_is_decided_in_this_method": false}, "notes_on_the_results": {"notes": ["The parameters are for atoms at rest. Velocities are for the γ ray of 73 keV. The splitting has the sign of eQVzz, for the ground level's tabulated quadrupole moment Q of +751 mb (Stone, IAEA, INDC(NDS)-0833, 2021).", "At Ir the calculation gives a contact hyperfine field of size 48.7 T.", "By Löwdin's projections in the DFT code, Ir's d orbitals hold 6.73 electrons, and dxy + dx²−y² − (dxz + dyz)/2 − dz² is −0.69, with z along the axis of Vzz. These counts move charge from anions to cations, so they compare only between sites with like neighbours, and to about 0.03 electron. A positive imbalance makes Vzz more positive, but uneven p orbitals, which aren't counted, often outweigh it.", "The isomer shift is against Ir metal, from the density at the nucleus by a straight line that is fitted to the measured shifts of 7 sites. So few sites make the known error itself unsure, and five of them are complex ions, which we calculated in salts of our own choice.", "The remaining notes are on the crystal's structure and ground state.", "The magnetic order is undecided, since the lowest states are too close to rank with confidence.", "A distortion to a lower symmetry strains the crystal by up to 0.7% and shifts atoms by up to 0.06 Å, which is averaged out in the structure that is given.", "Without a U, the gap in r²SCAN of a compound with moments on an open d shell can be several times too narrow.", "We don't give the band gap with spin–orbit coupling, which is in doubt."]}, "run_times": {"this_property": ["r²SCAN single point with electric field gradients (36 atoms, 72 k-points, spin-polarised): 3.0 min on 16 vCPUs (Intel Xeon).", "r²SCAN single point (36 atoms, 72 k-points, spin-polarised): 3.4 min on 16 vCPUs (Intel Xeon).", "Together these used 1.7 vCPU-hours."]}}